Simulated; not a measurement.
{"formula": "Mg3Bi2", "space_group": "P-3m1", "property": "lattice thermal conductivity", "of": {"temperature_K": 600}, "method": {"name": "the phonons' Boltzmann equation with three-phonon, four-phonon and isotope scattering, and wave-like tunnelling between branches, on forces from r²SCAN+rVV10", "program": "The DFT code, phono3py 4.13 and FourPhonon 1.3, with our own scripts for the force constants", "known_error": "In our tests near 300 K, some in PBEsol, crystals that were too anharmonic for this method or had imaginary modes came out at 0.3 to 4 times the measured value."}, "notes": ["An element's sites are numbered in the order in which the structure lists them.", "Wavevectors q are in the reciprocal axes of the conventional cell.", "The vibrations are calculated without spin–orbit coupling, which can shift them with such heavy atoms.", "The remaining notes are on the crystal's structure and ground state.", "Without spin–orbit coupling, the gap in r²SCAN+rVV10 of a compound of Pb, Bi or Po can be far wider than the real one, as it is in PbTe and Bi₂Te₃.", "With spin–orbit coupling a gap in r²SCAN+rVV10 is usually too narrow, so it needn't be nearer the real one than the gap without."], "caution": "Some of these results are doubtful; see the notes after them.", "values": {"conductivity_W_per_m_K": null}, "structure": {"cell": {"a": 4.647, "c": 7.373}, "sites": [["Mg", "1a", 0, 0, 0], ["Mg", "2d", "1/3", "2/3", 0.3711], ["Bi", "2d", "1/3", "2/3", 0.7773]], "relaxed_in": "r²SCAN+rVV10", "starting_structure": "a calculated one from the Materials Project"}, "ground_state": {"method": "r²SCAN+rVV10", "program": "dft", "energy_above_hull_meV_per_atom": 0, "magnetic_order": "none"}, "notes_on_the_results": {"notes": ["The conductivity isn't settled, since in displacements as large as thermal motion's at 600 K the cubic forces are 35.0% of the harmonic ones, and we trust force constants of the lattice at rest only up to 30%. The fitted force constants give no imaginary phonon.", "Its phonons' widths are on average 19.5% of their frequencies, counting none as over 100%, where we trust this perturbation theory only up to 8%. Without four-phonon scattering, whose calculated rates are unsure once they are so high, the mean width would be 12.8%. The solution itself came to 0.68 W/(m K), as a mean over directions. That and the figures below may be far off, and count as no values. In our tests, crystals that were too anharmonic mostly came out at 0.4 to 0.9 times their measured conductivities, but CuI at 4 times. The force constants were fitted to the forces in 114 randomly displaced supercells, with Born charges found by perturbation theory with r²SCAN.", "By direction, the solution came to 0.66 W/(m K) in the plane of a and b, and 0.73 along c.", "The heat capacity is 1.48 MJ/(m³ K). In displacements as large as classical thermal motion's, the cubic forces are 35% of the harmonic ones. The strongest bonds set that figure, which says little of a loosely held atom. Over all the modes, most of which carry little heat, the phonons' widths are on average 19.5% of their frequencies, and would be 12.8% without four-phonon scattering. Four-phonon collisions make 29% of the scattering of those that carry the heat.", "Half of the heat is carried by phonons below 37 cm⁻¹, and nine tenths below 129, in a spectrum that reaches 280. Half is carried by free paths of over 4.2 nm, in modes that hold 2.1% of the heat capacity. Half is carried by phonons that are faster than 1.7 km/s, and half by those that live longer than 2.7 ps. These medians follow whichever modes still carry the heat, so more scattering can raise them.", "By frequency, in steps of 25 cm⁻¹ from zero, the shares of the heat are 31, 39, 17, 3, 0, 1, 0, 2 and 2%, with 5% above 225. By branch, counted from the lowest at each wavevector, the first 6 carry 24, 23, 27, 8, 6 and 2%, and the other 9 together 10%.", "These are the 8 modes with the largest shares of the heat on this mesh of 2,475 wavevectors, each with its number of equivalent wavevectors, its frequency, speed and lifetime, and their joint share: branch 3 at q = (0, 0, 1/11), ×2, 15 cm⁻¹, 3.6 km/s, 89 ps, 7.6%; branch 2 at q = (1/15, 0, 1/11), ×6, 14 cm⁻¹, 1.9 km/s, 46 ps, 3.7%; branch 3 at q = (1/15, 0, 0), ×6, 19 cm⁻¹, 3.3 km/s, 13 ps, 3.7%; branch 1 at q = (1/15, 0, 1/11), ×6, 13 cm⁻¹, 1.7 km/s, 42 ps, 2.6%; branch 3 at q = (0, 1/15, 1/11), ×6, 23 cm⁻¹, 3.2 km/s, 9.6 ps, 2.2%; branch 2 at q = (0, 1/15, 2/11), ×6, 20 cm⁻¹, 1.9 km/s, 23 ps, 1.5%; branch 1 at q = (1/15, 0, 0), ×6, 9 cm⁻¹, 1.6 km/s, 19 ps, 1.3%; branch 3 at q = (0, 0, 2/11), ×2, 29 cm⁻¹, 3.4 km/s, 18 ps, 1.1%. The modes nearest Γ also stand for the longer waves that the mesh misses, so their shares, and those of the lowest frequencies, depend on the mesh. The four-phonon rates are sampled at random, so the lifetime and share of a mode that is scattered mostly that way can be far off.", "It would be 37% higher without four-phonon scattering, the same with one isotope of each element, and the same by relaxation times, which treat every collision as resisting the flow. Tunnelling between modes gives 22% of it, or 0.15 W/(m K), which is left out of the shares of the heat above. Our own correction for the longest sound waves, which phono3py's mesh samples poorly, gives 7% of the conductivity. In grains of 100 nm, whose walls scatter every phonon, it is 0.60 W/(m K), or 88% as much. Of the heat in those grains, tunnelling aside, half is carried below 40 cm⁻¹ and nine tenths below 189, and the lowest three branches carry 69%. With the bulk crystal's tunnelling, the conductivity within such a grain is 0.61 W/(m K) along a, 0.61 along b and 0.57 along c. Tunnelling isn't calculated again for the mean values without four-phonon scattering, with one isotope of each element and in grains, but is held at 0.15 W/(m K).", "By the fitted force constants, the lowest optical mode at Γ is 58 cm⁻¹, moving the atoms mostly perpendicular to c, with 96% of its kinetic energy on Bi; and the lowest mode of the waves that double the cell, at L, is 20 cm⁻¹, moving the atoms mostly perpendicular to c, with 85% of its kinetic energy on Bi and 15% on Mg (11% on Mg2). Under 40 cm⁻¹ the fit can be off by tens of cm⁻¹, and can hide a weak instability.", "At 600 K its phonons are strongly damped. Heat then also shifts their frequencies, which is left out, and can change the value by a third or more.", "A separate calculation of its harmonic spectrum, by frozen waves, found no imaginary mode at its own wavevectors."]}, "run_times": {"this_property": ["Drawing of randomly displaced supercells: 1 s on 4 vCPUs (Intel Xeon).", "r²SCAN+rVV10 single point, 118 runs: from 7 s (20 atoms, 3×3×3 k-mesh) to 49 s (30 atoms, 4×4×4 k-mesh) on 16 vCPUs (AMD EPYC), summing to 34 min.", "r²SCAN DFPT permittivity and Born charges with their ground state (5 atoms, 320 k-points, further k-points of its own for the field's response): 42 s on 16 vCPUs (AMD EPYC).", "phono3py and FourPhonon, phonon Boltzmann transport with three-phonon scattering and randomly sampled four-phonon processes, after a fit of force constants to given forces (5 atoms, 2,475 three-phonon q-points): 2.8 min on 16 vCPUs (AMD EPYC).", "Together these used 9.9 vCPU-hours."]}}